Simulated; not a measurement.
{"formula": "Ba2Cu15Zn2", "space_group": "R-3m", "property": "orbital make-up of the electronic states", "method": {"name": "r²SCAN, with Löwdin's projections of the states", "program": "our DFT code", "known_error": "In our tests on 61 crystals, our DFT code and VASP agreed within 0.05 eV on a centre and 1 point on a share nine times in ten, but another choice of orbitals often changes a share by 10 to 60% of itself, and typically moves a centre by 0.1 eV, or by 0.3 for an early metal's d and 0.7 for a metal's p."}, "notes": ["Our DFT code projects the states on free atoms' orbitals, made orthogonal by Löwdin's method, and our own script averages over energy, so counts and shares are approximate.", "A shell's centre is the mean energy of the middle 80% of its filled states, over all its element's atoms, and its marks are the means around their 10% and 90% points. Its count includes its share of the bonds, so a formally empty shell has one too.", "In our tests against measurement (in arXiv:1505.05245 and arXiv:2007.11150), r²SCAN put the d states of Zn and Cd 1.6 to 3.2 eV too high.", "Energies are from the Fermi level, and states are counted down to −12 eV, or −17 for Ba 5p and Zn 3d. A shell may have gaps between its marks, so its centre is a mean and needn't be a level. Weight in a distant band can pull a mark far out, and the centre too.", "Densities of states are of both spins, and are converged to about 5%, except beside narrow peaks and in dips. Those at the Fermi level are averaged over about 0.1 eV, so beside a steep edge they take in its tail.", "The empty d shell of Ba is projected on for the shares, and not for the counts.", "The d shell of Ba is wide enough to take in part of the neighbours' states, so its weight at the Fermi level can be too high.", "These states are calculated without spin–orbit coupling, which would split Ba 5p."], "caution": "Some of these results are doubtful; see the notes after them.", "values": {"filled_shells": {"Ba 5p": {"electrons_per_atom": 6.0, "centre_eV": -13.48, "lower_mark_eV": -13.8, "upper_mark_eV": -12.0}, "Cu 3d": {"electrons_per_atom": 9.8, "centre_eV": -3.15, "lower_mark_eV": -4.4, "upper_mark_eV": -2.1}, "Zn 3d": {"electrons_per_atom": 10.0, "centre_eV": -7.77, "lower_mark_eV": -8.0, "upper_mark_eV": -7.2}}, "states_at_the_fermi_level_per_eV_per_atom": 0.34, "mean_states_per_eV_per_atom_in_ranges_from_the_fermi_level": {"−1.5 to 0 eV": 0.32, "−0.3 to 0 eV": 0.27, "0 to 0.3 eV": 0.4, "0 to 1.5 eV": 0.42}, "shares_at_the_fermi_level_percent": {"Cu 3d": 20, "Ba 5d": 19, "the rest": 61}, "states_at_the_fermi_level_per_eV_per_atom_of_its_element": {"Ba 5d": 0.6, "Cu 3d": 0.086, "Zn 3d": 0.006}}, "structure": {"cell": {"a": 8.789, "c": 12.747}, "sites": [["Ba", "6c", 0, 0, 0.3534], ["Cu", "9d", 0.5, 0, 0.5], ["Cu", "18f", 0.2837, 0, 0], ["Cu", "18h", 0.1582, 0.8418, 0.1744], ["Zn", "6c", 0, 0, 0.0978]], "relaxed_in": "r²SCAN", "starting_structure": "a guess, made by putting other elements into a known structure and scaling its cell"}, "ground_state": {"method": "r²SCAN", "program": "our DFT code", "energy_above_hull_meV_per_atom": 71, "magnetic_order": "none"}, "notes_on_the_results": {"notes": ["Within 1.5 eV of the Fermi level the density of states, per eV and atom and averaged over about 0.1 eV, is highest (0.59) at +0.40 eV. Within 1.5 eV of the Fermi level it is lowest (0.23) at −0.30 eV.", "The rest of the states lies in shells that aren't named, such as most elements' outer s, or in no orbital, as between the atoms. At the Fermi level it is so large that the named shells are a poor description. Most metals' empty p shells aren't projected on, so their neighbours' counts and shares take in part of that weight."]}, "run_times": {"this_property": ["Our DFT code, r²SCAN single point with density of states, 2 runs (19 atoms, 6×6×6 k-mesh, 10×10×10 k-mesh for the density of states): 69 to 89 s each on 16 vCPUs (Intel Xeon).", "Of these, the runs added for the analysis of the shells (methods run: r²SCAN) used 18 vCPU-minutes.", "Of these, the runs added for the analysis of the Fermi level (methods run: r²SCAN) used 24 vCPU-minutes.", "A calculation may also rest on runs that weren't added for it."]}}